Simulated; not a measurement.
{"material": "ZrPtGa", "space_group": "P-62c (190)", "method": "Plane-wave PAW DFT in our DFT code, on a perfect, fully ordered crystal, which may really be disordered, or stable only at another pressure or temperature. The main method, r²SCAN, relaxed it at 0 K within its space group, and searched its primitive cell for a lower electronic or magnetic state. Its Fermi surface is in r²SCAN, PBEsol, LAK (the meta-GGA of Lebeda, Aschebrock and Kümmel), HSE06 and r²SCAN with spin–orbit coupling, all from that structure and any moments, with no further search. Spin–orbit coupling is left out unless it's named. The interpolated bands were cut into sheets at a row of energies, for a thermal mean at 295 K, and Chambers's formula was summed over the electrons' semiclassical orbits on them, without magnetic breakdown. Except in any section on phonons, the scattering isn't calculated. Every state is assumed to have either the same mean free path λ or the same relaxation time, whose size then cancels from the weak-field Hall coefficient. In r²SCAN with spin–orbit coupling the sheets are the program's coarser ones, since the run with the usual ones failed. The Hall tensors for assumed scattering in r²SCAN with spin–orbit coupling, at 295 K, and any bands' parts of them, come instead from further runs, in which our own code summed the weak-field limit of Chambers's formula over the sheets' triangles, with no orbits. Those sheets were cut at the usual accuracy.", "definitions": "The Hall tensor R is that of E = (R B) × J, and is negative for electrons. Its mean is a third of its trace. The Hall density is 1/|eR|, from that mean, and counts the carriers only for a single round pocket. ρλ is the resistivity times an equal path, and its mean is that of the mean conductivity. The Hall mobility is the size of the mean R over the mean resistivity, so in an anisotropic metal it mixes directions. It's left out where the anisotropy is extreme, or puts it above the mobility for every choice of axes. The ballistic conductance is per area of the named plane. x lies along a, y in the plane of a and b, and z at right angles to both.", "tests": "Our tests, as shares of a Hall tensor's largest component (or of 0.5e-10 m³/C, if that is more), for assumed scattering: in the main method, finer meshes and sheets moved about 4,000 metals' tensors at 0 K by a median 0.3%, about one in 100 by over 10%, and the worst by 56%. Our own sum over the triangles stands in for the orbits where the usual sheets failed, where ρλ differs over tenfold between directions, or where the tensors at 0 and 295 K lie very far apart. In PBEsol, VASP with BoltzTraP2 repeated 131 cells of up to 8 atoms within a median 2.5% for equal paths and 5% for equal times, though a tenth were over about 20% off, and the worst 73%. The finer settings moved the mean transverse magnetoresistance at 100 T nm by a median 0.3% of itself and up to 20%, where it's over 0.001%. HSE06's k-mesh is twice as coarse as the others', and neither it nor the phonons' meshes were tested.", "lab_check": "Our Hall coefficients missed their lab check, which was fixed beforehand for equal paths. In 15 nonmagnetic compounds at room temperature, two of them silicides and none an aluminide, the main method's differed from the measured ones by a median 59%, with one sign wrong, and 5 of 14 elements' signs were wrong too. For equal times the compounds' differed by 57%, with no sign wrong. With the phonons' own scattering they differed by 39%, with no sign wrong, in the 14 that gave a value. Most of the measurements are of films or were read off figures, and three doubtful ones were left out. Other studies of three of our worst misses, which we looked for only afterwards, differ from those used by up to tenfold and lie nearer to ours, so these figures may overstate our errors up to twofold.", "doubts": ["Some of these results are doubtful; see the notes after them."], "with_the_phonons'_scattering": "Its phonons weren't calculated, so its stability is unchecked too.", "Hall_coefficient_at_295_K_for_assumed_scattering_1e-10_m3_C": {"r²SCAN": {"equal_mean_free_paths": {"field along a": -8.56, "field along c": -11.5, "mean": -9.53}, "equal_relaxation_times": {"field along a": -7.7, "field along c": -2.29, "mean": -5.9}}, "PBEsol": {"equal_mean_free_paths": {"field along a": -8.63, "field along c": -2.46, "mean": -6.57}, "equal_relaxation_times": {"field along a": -9.52, "field along c": 0.724, "mean": -6.1}}, "LAK": {"equal_mean_free_paths": {"field along a": -8.7, "field along c": -15.5, "mean": -11.0}, "equal_relaxation_times": {"field along a": -7.02, "field along c": -4.0, "mean": -6.01}}, "HSE06": {"equal_mean_free_paths": {"field along a": -6.25, "field along c": -25.1, "mean": -12.5}, "equal_relaxation_times": {"field along a": -7.2, "field along c": -11.4, "mean": -8.59}}, "r²SCAN with spin–orbit coupling": {"equal_mean_free_paths": {"field along a": -4.61, "field along c": 12.2, "mean": 1.01}, "equal_relaxation_times": {"field along a": -15.3, "field along c": 9.66, "mean": -7.01}}}, "its_mean_for_equal_paths": {"sign": "The methods disagree on its sign.", "range_across_methods_1e-10_m3_C": 13.5, "as_percent_of_their_mean_size": 170.0, "equal_times_give_the_opposite_sign_in": ["r²SCAN with spin–orbit coupling"]}, "from_that_mean": {"r²SCAN": {"sign": "as of electrons", "Hall_density_1e22_per_cm3": 0.655, "Hall_density_per_atom": 0.115, "Hall_mobility_for_each_nm_of_path_cm2_V_s": 2.47}, "PBEsol": {"sign": "as of electrons", "Hall_density_1e22_per_cm3": 0.949, "Hall_density_per_atom": 0.167, "Hall_mobility_for_each_nm_of_path_cm2_V_s": 1.8}, "LAK": {"sign": "as of electrons", "Hall_density_1e22_per_cm3": 0.569, "Hall_density_per_atom": 0.0999, "Hall_mobility_for_each_nm_of_path_cm2_V_s": 2.78}, "HSE06": {"sign": "as of electrons", "Hall_density_1e22_per_cm3": 0.499, "Hall_density_per_atom": 0.0875, "Hall_mobility_for_each_nm_of_path_cm2_V_s": 2.81}}, "by_band_in_r²SCAN_for_equal_paths": {"about": "The bands near the Fermi level, upwards in energy, but for those with next to no part. Two that a screw axis sticks together on a face of the zone count as one.", "bands": [{"percent_of_the_conductivity": 0.0, "part_of_the_mean_Hall_coefficient_1e-10_m3_C": 0.017}, {"percent_of_the_conductivity": 0.1, "part_of_the_mean_Hall_coefficient_1e-10_m3_C": 0.181}, {"percent_of_the_conductivity": 43.3, "part_of_the_mean_Hall_coefficient_1e-10_m3_C": 5.8}, {"percent_of_the_conductivity": 56.6, "part_of_the_mean_Hall_coefficient_1e-10_m3_C": -15.5}]}, "magnetoresistance": {"about": "The rise of the resistivity in a field, in % and to no finer than 0.001, for equal paths. It depends only on the field times the path. A mean is over fields and currents along x, y and z. These values have no lab check.", "transverse_mean": {"r²SCAN": {"100 T nm": 1.8, "1000 T nm": 61.0}, "PBEsol": {"100 T nm": 1.8, "1000 T nm": 61.0}, "LAK": {"100 T nm": 1.7, "1000 T nm": 60.0}, "HSE06": {"100 T nm": 1.7, "1000 T nm": 57.0}, "r²SCAN with spin–orbit coupling": {"100 T nm": 2.8, "1000 T nm": 91.0}}, "longitudinal_mean": {"r²SCAN": {"100 T nm": 0.77, "1000 T nm": 21.0}, "PBEsol": {"100 T nm": 0.86, "1000 T nm": 25.0}, "LAK": {"100 T nm": 0.71, "1000 T nm": 19.0}, "HSE06": {"100 T nm": 0.58, "1000 T nm": 15.0}, "r²SCAN with spin–orbit coupling": {"100 T nm": 0.95, "1000 T nm": 19.0}}, "in_r²SCAN_at_100_T_nm": {"field along x": {"current along x": 1.1, "current along y": 2.4, "current along z": 2.0}, "field along y": {"current along x": 2.4, "current along y": 1.1, "current along z": 2.0}, "field along z": {"current along x": 0.88, "current along y": 0.88, "current along z": 0.062}}}, "Fermi_surface": {"r²SCAN": {"rho_lambda_1e-16_ohm_m2": {"along a": 85.2, "along c": 18.4, "mean": 38.5}, "mean_speed_1e5_m_s": 2.68, "ballistic_conductance_1e15_S_m2": {"(0001)": 0.316, "(10-10)": 0.12, "(11-20)": 0.123, "(10-11)": 0.219}}, "PBEsol": {"rho_lambda_1e-16_ohm_m2": {"along a": 86.0, "along c": 16.9, "mean": 36.5}, "mean_speed_1e5_m_s": 2.54, "ballistic_conductance_1e15_S_m2": {"(0001)": 0.339, "(10-10)": 0.122, "(11-20)": 0.126, "(10-11)": 0.234}}, "LAK": {"rho_lambda_1e-16_ohm_m2": {"along a": 87.1, "along c": 18.8, "mean": 39.4}, "mean_speed_1e5_m_s": 2.69, "ballistic_conductance_1e15_S_m2": {"(0001)": 0.309, "(10-10)": 0.117, "(11-20)": 0.12, "(10-11)": 0.215}}, "HSE06": {"rho_lambda_1e-16_ohm_m2": {"along a": 84.4, "along c": 22.9, "mean": 44.6}, "mean_speed_1e5_m_s": 2.93, "ballistic_conductance_1e15_S_m2": {"(0001)": 0.258, "(10-10)": 0.111, "(11-20)": 0.114, "(10-11)": 0.187}}, "r²SCAN with spin–orbit coupling": {"rho_lambda_1e-16_ohm_m2": {"along a": 114.0, "along c": 25.9, "mean": 53.4}, "mean_speed_1e5_m_s": 2.64, "ballistic_conductance_1e15_S_m2": {"(0001)": 0.223, "(10-10)": 0.0863, "(11-20)": 0.0875, "(10-11)": 0.159}}}, "at_0_K": {"Hall_coefficient_1e-10_m3_C": {"r²SCAN": {"equal_mean_free_paths": {"field along a": -8.1, "field along c": -17.8, "mean": -11.3}, "equal_relaxation_times": {"field along a": -6.75, "field along c": -3.97, "mean": -5.82}}, "HSE06": {"equal_mean_free_paths": {"field along a": -7.51, "field along c": -30.3, "mean": -15.1}, "equal_relaxation_times": {"field along a": -7.07, "field along c": -12.2, "mean": -8.78}}, "r²SCAN with spin–orbit coupling": {"equal_mean_free_paths": {"field along a": 0.023, "field along c": 9.1, "mean": 3.05}, "equal_relaxation_times": {"field along a": -15.0, "field along c": 9.82, "mean": -6.74}}}, "largest_change_of_a_component_with_finer_meshes_and_sheets_in_r²SCAN": {"equal_mean_free_paths": {"1e-10_m3_C": 0.15, "percent_of_the_largest_component": 0.8}, "equal_relaxation_times": {"1e-10_m3_C": 0.046, "percent_of_the_largest_component": 0.7}}}, "copper_calculated_likewise": {"Hall_coefficient_at_295_K_1e-10_m3_C": {"with_the_phonons'_scattering": {"r²SCAN": -0.399, "PBEsol": -0.389, "RPBE": -0.477}, "equal_mean_free_paths": {"r²SCAN": -0.357, "PBEsol": -0.358, "LAK": -0.35, "HSE06": -0.375}, "equal_relaxation_times": {"r²SCAN": -0.452, "PBEsol": -0.453, "LAK": -0.444, "HSE06": -0.472}}, "transverse_magnetoresistance_at_100_T_nm_percent": {"r²SCAN": 0.027, "PBEsol": 0.027, "LAK": 0.027, "HSE06": 0.028}}, "structure_in_r²SCAN": {"conventional_cell": {"lengths_A": [7.1511, 7.1511, 7.1324], "angles_deg": [90.0, 90.0, 120.0]}, "primitive_vectors_A": [[7.1511, 0.0, 0.0], [-3.5756, 6.1931, 0.0], [0.0, 0.0, 7.1324]], "fractional_sites": [["Zr", 0.0216, 0.4085, 0.25], ["Zr", 0.5915, 0.6131, 0.25], ["Zr", 0.3869, 0.9784, 0.25], ["Zr", 0.4085, 0.0216, 0.75], ["Zr", 0.6131, 0.5915, 0.75], ["Zr", 0.9784, 0.3869, 0.75], ["Pt", 0.0, 0.0, 0.25], ["Pt", 0.0, 0.0, 0.75], ["Pt", 0.3333, 0.6667, 0.5312], ["Pt", 0.3333, 0.6667, 0.9688], ["Pt", 0.6667, 0.3333, 0.4688], ["Pt", 0.6667, 0.3333, 0.0312], ["Ga", 0.7335, 0.0, 0.0], ["Ga", 0.0, 0.7335, 0.0], ["Ga", 0.2665, 0.2665, 0.0], ["Ga", 0.7335, 0.0, 0.5], ["Ga", 0.0, 0.7335, 0.5], ["Ga", 0.2665, 0.2665, 0.5]]}, "notes_on_the_results": {"doubts": ["In HSE06 the program warned of a possible lower state, with a gap or unpaired spins, though true metals can get that warning too. None was searched for.", "In r²SCAN its ρλ differs 4.6-fold between directions, so a polycrystal's Hall coefficient can lie far from this mean."]}, "run_times": ["r²SCAN relaxation of the crystal, with a search for lower electronic states, in our DFT code (18 atoms): 226 s on 32 vCPUs (AMD EPYC).", "r²SCAN Fermi sheets at 295 K, with their orbits in a magnetic field, in our DFT code (18 atoms): 158 s on 16 vCPUs (AMD EPYC 9R45).", "r²SCAN Fermi sheets at 0 K, with their orbits in a magnetic field, in our DFT code, 2 runs (18 atoms): 47 to 326 s each on 16 vCPUs (AMD EPYC, Intel Xeon).", "PBEsol Fermi sheets at 295 K, with their orbits in a magnetic field, in our DFT code (18 atoms): 189 s on 16 vCPUs (AMD EPYC).", "LAK Fermi sheets at 295 K, with their orbits in a magnetic field, in our DFT code (18 atoms): 335 s on 16 vCPUs (Intel Xeon).", "HSE06 Fermi sheets at 295 K, with their orbits in a magnetic field, in our DFT code (18 atoms): 472 s on 16 vCPUs (AMD EPYC 9755).", "HSE06 Fermi sheets at 0 K, with their orbits in a magnetic field, in our DFT code (18 atoms): 184 s on 16 vCPUs (AMD EPYC).", "r²SCAN with spin–orbit coupling Fermi sheets at 295 K, with their orbits in a magnetic field, in our DFT code, in which at least one calculation stopped for want of memory: 691 s on 16 vCPUs (Intel Xeon).", "r²SCAN with spin–orbit coupling Fermi sheets at 295 K, with their orbits in a magnetic field, in our DFT code (18 atoms): 113 s on 16 vCPUs (AMD EPYC 9R45).", "r²SCAN with spin–orbit coupling Fermi sheets at 0 K, with their orbits in a magnetic field, in our DFT code (18 atoms): 367 s on 16 vCPUs (AMD EPYC 9755).", "r²SCAN with spin–orbit coupling Fermi sheets at 295 K, for the sum over their triangles, in our DFT code (18 atoms): 855 s on 16 vCPUs (AMD EPYC)."]}